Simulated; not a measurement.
{"material": "amorphous SiO₂/largely crystalline HfO₂ with an oxide layer of 75% V and 25% Ge", "family": "dipole layers between amorphous silica and largely crystalline hafnia", "design": {"dopant": "Ge", "codopant": "V", "share": 75}, "added_cations_1e14_per_cm2": {"Ge": 1.81, "V": 5.44}, "method": "Learned potentials made this structure. NEP89 quenched the two films, and PET-MAD relaxed them, and then, with every mass set to 25 u, melted the middle of the stack at 5000 K, held it at 3200 K for 4.5 ps, cooled it to 1400 K in 9 ps and then to 100 K, and relaxed it. r²SCAN at 500 eV (PAW, Γ point, dipole correction) then relaxed it for up to 12 steps, towards 0.12 eV/Å. Atoms tagged 0 stayed where the potentials put them, and those tagged 2 moved as one body. The undoped stacks' and crystalline oxides' values were calculated beforehand in the DFT code, with the same PAW files. A threshold shift is the vacuum step of a blank, which is the same stack with a layer of HfO₂, less this stack's.", "check_against_measurements": "This method missed its check: for six elements, differences between mean shifts were 0.32 V off, where 0.25 was allowed and predicting no change gives 0.44. That supports a large change's direction, and not its size. The other quantities are unchecked. No measured shift was compared for Ge. No measured shift was compared for V.", "limits": "There is no silicon channel, gate metal or fixed charge, and the layer was put at the interface by hand. The potentials have no explicit long-range electrostatics. PET-MAD's energies favour large dipoles more than r²SCAN's do, so it probably exaggerates differences between layers. The slab's free faces can set its gap. The melt's height is fixed by an assumed volume for each oxide, which the added thickness mostly repeats.", "note": "This is one small glass. Its step scatters from glass to glass by 0.6 to 1.2 V, depending on the layer, so only the mean of many is a prediction. A state's shares are as the DFT code divides it among the atoms, and another division would give other shares.", "zero_of_the_shifts": "The blank only adds HfO₂ to HfO₂, which should shift nothing, yet its vacuum step lies 0.26 ± 0.05 V from that of the stack with no layer, for an unknown cause. So the zero of these shifts is unsure by about that much, and those from the blank were mostly more negative than the measured ones.", "threshold_shift_of_all_cells_V": {"mean": -0.283, "standard_error": 0.065, "cells": 126, "mean_from_the_stack_with_no_layer": -0.012}, "r2SCAN": {"vacuum_step_hafnia_less_silica_eV": -1.632, "slab_gap_eV": 1.886, "highest_filled_state_shares": {"O": 0.96, "Si": 0.01, "Hf": 0.01, "V": 0.02, "Ge": 0.0}, "lowest_empty_state_shares": {"O": 0.24, "Si": 0.0, "Hf": 0.03, "V": 0.73, "Ge": 0.0}, "threshold_shift_V": -0.209, "largest_force_left_eV_per_angstrom": 0.056, "dopants": {"Ge": {"effective_coordination_number": 3.98, "oxygen_bond_angstrom": 1.755, "share_of_its_oxygens_on_Si": 0.29, "share_of_its_oxygens_on_Hf": 0.29}, "V": {"effective_coordination_number": 3.92, "oxygen_bond_angstrom": 1.735, "share_of_its_oxygens_on_Si": 0.24, "share_of_its_oxygens_on_Hf": 0.48}}, "Si_O_Si_bridges": 44, "oxygens_on_one_Si": 8, "O_O_bonds": 0}, "structure_from_the_learned_potentials": {"cell_angstrom": [10.5, 10.5, 30.0], "elements": "O Si O Si O O Si Si O Si O Si O O O O Si O O O O Si Si O O O Si O O O O O Si O O O O Si O O O O Si O O Si Si Si O O O Si O O Si O O O O O O Si Si O O O O O Si Si Si Si O Hf O O Hf O O O Hf Hf O O O Hf O Hf O Hf O O Hf O O O O Hf O O O O O Hf Hf O O Hf Hf O O Hf Hf O Hf O O Hf O O O O O O O O Hf O Hf O Hf O O O O O O Hf O O O Hf Hf Hf V O Ge O O O O O O O O O V O Ge O O V O V V O O V O O O", "tags": "001110000111110001010111100110010101011101101011111100110110000000000011112222222112121111212222121111112121222222222121111222211122121211112111111111111111111111111111111", "positions_angstrom": [[10.264, 2.8, 5.53], [2.263, 7.018, 7.074], [5.159, 8.501, 12.677], [7.618, 0.802, 12.234], [3.038, 10.144, 12.319], [3.798, 2.827, 8.319], [10.419, 5.594, 7.569], [8.931, 3.667, 6.038], [3.517, 6.931, 6.071], [4.27, 9.364, 11.635], [5.813, 1.98, 9.604], [4.35, 2.653, 9.839], [7.917, 4.784, 11.425], [4.126, 7.312, 14.626], [2.628, 7.058, 8.654], [5.298, 7.05, 7.895], [6.586, 6.3, 8.487], [9.152, 0.652, 12.746], [7.691, 7.498, 8.552], [9.097, 6.898, 10.84], [1.378, 5.684, 6.891], [0.284, 0.556, 12.64], [5.25, 0.909, 14.294], [9.093, 2.667, 10.067], [0.537, 0.045, 11.127], [4.754, 1.205, 6.378], [3.985, 2.627, 6.714], [7.501, 0.147, 10.707], [0.082, 2.658, 17.803], [5.816, 10.239, 8.348], [1.142, 0.468, 6.16], [6.546, 7.254, 15.248], [9.658, 3.0, 8.6], [4.176, 1.686, 13.325], [2.437, 2.69, 6.166], [2.122, 7.851, 19.104], [10.167, 6.987, 8.346], [8.408, 6.188, 12.111], [3.272, 1.865, 10.773], [6.561, 0.43, 13.432], [7.506, 3.908, 5.252], [1.272, 8.109, 10.575], [6.149, 0.413, 9.808], [3.308, 9.922, 7.47], [9.661, 3.267, 12.633], [5.055, 7.336, 6.308], [0.495, 9.439, 9.99], [9.075, 7.585, 9.387], [6.004, 6.026, 10.012], [7.308, 2.367, 11.966], [9.452, 9.107, 9.657], [4.805, 5.526, 11.019], [1.452, 8.335, 6.566], [1.031, 9.946, 8.566], [2.687, 7.427, 10.179], [5.123, 0.011, 10.966], [5.306, 8.948, 6.084], [3.283, 6.146, 10.956], [4.611, 3.995, 10.652], [5.923, 6.235, 5.442], [10.247, 4.506, 8.752], [1.723, 9.815, 7.145], [6.281, 4.722, 6.013], [6.855, 5.044, 7.503], [4.933, 3.802, 6.085], [8.547, 2.899, 7.421], [9.44, 5.187, 6.348], [0.447, 2.175, 8.015], [0.943, 2.064, 6.445], [4.836, 10.209, 7.042], [2.985, 1.298, 12.276], [8.517, 3.295, 11.464], [7.662, 9.078, 17.173], [7.891, 9.182, 19.177], [0.613, 6.37, 24.685], [0.608, 8.811, 24.746], [9.363, 2.424, 24.323], [2.359, 6.419, 22.726], [4.109, 6.368, 24.683], [2.36, 1.171, 22.742], [2.359, 7.665, 24.315], [4.228, 3.901, 19.456], [2.423, 1.188, 15.965], [9.36, 9.144, 22.933], [2.766, 2.378, 18.756], [5.862, 2.423, 24.324], [4.022, 10.391, 21.066], [5.668, 1.139, 20.518], [8.152, 1.864, 16.836], [2.442, 6.377, 20.621], [5.857, 6.423, 22.725], [4.407, 8.464, 17.339], [0.612, 5.006, 23.208], [2.36, 3.889, 22.926], [7.611, 8.812, 24.748], [0.611, 3.568, 24.742], [7.608, 0.339, 20.904], [9.36, 7.667, 24.316], [9.368, 5.822, 13.379], [7.947, 8.031, 20.94], [9.899, 8.35, 19.155], [4.081, 2.424, 20.896], [4.138, 7.589, 20.548], [9.42, 6.647, 20.595], [4.11, 10.258, 23.224], [2.147, 10.227, 19.17], [9.363, 6.419, 22.729], [0.495, 3.976, 19.295], [7.612, 10.259, 23.226], [5.862, 3.894, 22.929], [7.612, 1.126, 24.701], [2.361, 2.421, 24.324], [0.61, 10.258, 23.225], [9.364, 3.889, 22.924], [7.614, 5.006, 23.205], [0.614, 1.124, 24.701], [4.108, 8.81, 24.744], [9.445, 1.392, 20.67], [4.112, 1.124, 24.7], [2.317, 4.949, 19.137], [5.655, 5.422, 19.354], [5.967, 9.022, 19.709], [8.888, 3.073, 19.89], [5.862, 9.148, 22.936], [7.614, 3.568, 24.739], [5.861, 1.175, 22.742], [5.86, 7.666, 24.315], [0.572, 5.277, 21.065], [3.974, 9.118, 19.149], [5.33, 4.747, 15.196], [4.11, 5.005, 23.207], [2.359, 9.144, 22.933], [7.695, 5.446, 21.01], [9.361, 1.17, 22.743], [3.906, 5.085, 21.154], [7.609, 6.371, 24.679], [0.764, 2.478, 20.666], [2.419, 1.281, 20.521], [9.526, 5.353, 19.011], [6.234, 2.889, 19.686], [4.11, 3.567, 24.74], [7.511, 4.449, 19.129], [3.924, 1.684, 17.176], [6.116, 6.995, 20.56], [6.273, 3.726, 15.916], [2.125, 8.908, 15.88], [1.338, 10.412, 15.472], [0.556, 10.416, 21.025], [4.615, 10.122, 15.075], [7.669, 3.712, 14.697], [4.74, 3.455, 17.446], [1.472, 1.717, 12.731], [4.813, 0.577, 18.63], [5.493, 1.921, 15.575], [7.263, 7.107, 12.762], [7.166, 4.598, 17.151], [9.564, 1.347, 17.378], [10.37, 3.957, 15.219], [3.849, 8.647, 15.705], [3.839, 8.521, 10.359], [7.451, 7.061, 18.672], [7.533, 7.386, 16.773], [5.171, 5.746, 12.613], [9.265, 4.189, 14.121], [5.654, 7.105, 13.636], [0.772, 7.825, 21.139], [9.217, 0.38, 18.899], [0.889, 8.911, 19.805], [10.334, 0.183, 16.34], [8.975, 6.905, 16.384], [0.694, 10.103, 13.88]]}, "structure_after_r2SCAN": {"cell_angstrom": [10.5, 10.5, 30.0], "elements": "O Si O Si O O Si Si O Si O Si O O O O Si O O O O Si Si O O O Si O O O O O Si O O O O Si O O O O Si O O Si Si Si O O O Si O O Si O O O O O O Si Si O O O O O Si Si Si Si O Hf O O Hf O O O Hf Hf O O O Hf O Hf O Hf O O Hf O O O O Hf O O O O O Hf Hf O O Hf Hf O O Hf Hf O Hf O O Hf O O O O O O O O Hf O Hf O Hf O O O O O O Hf O O O Hf Hf Hf V O Ge O O O O O O O O O V O Ge O O V O V V O O V O O O", "tags": "001110000111110001010111100110010101011101101011111100110110000000000011112222222112121111212222121111112121222222222121111222211122121211112111111111111111111111111111111", "positions_angstrom": [[10.264, 2.8, 5.53], [2.263, 7.018, 7.074], [5.386, 8.424, 12.579], [7.771, 0.742, 12.159], [3.219, 10.077, 12.377], [3.798, 2.827, 8.319], [10.419, 5.594, 7.569], [8.931, 3.667, 6.038], [3.517, 6.931, 6.071], [4.409, 9.281, 11.628], [5.858, 1.977, 9.598], [4.375, 2.611, 9.816], [8.024, 4.733, 11.42], [4.159, 7.416, 14.474], [2.628, 7.058, 8.654], [5.298, 7.05, 7.895], [6.586, 6.3, 8.487], [9.298, 0.573, 12.676], [7.691, 7.498, 8.552], [9.09, 6.906, 10.812], [1.378, 5.684, 6.891], [0.431, 0.501, 12.586], [5.468, 0.952, 14.137], [9.115, 2.609, 10.046], [0.692, 0.058, 11.065], [4.754, 1.205, 6.378], [3.985, 2.627, 6.714], [7.595, 0.16, 10.619], [0.431, 2.734, 17.507], [5.816, 10.239, 8.348], [1.142, 0.468, 6.16], [6.57, 7.396, 15.22], [9.658, 3.0, 8.6], [4.375, 1.684, 13.169], [2.437, 2.69, 6.166], [2.439, 7.901, 18.808], [10.167, 6.987, 8.346], [8.53, 6.133, 12.092], [3.32, 1.744, 10.699], [6.722, 0.301, 13.335], [7.506, 3.908, 5.252], [1.289, 8.08, 10.582], [6.207, 0.413, 9.78], [3.308, 9.922, 7.47], [9.855, 3.208, 12.527], [5.055, 7.336, 6.308], [0.535, 9.412, 9.982], [9.08, 7.598, 9.371], [6.008, 5.967, 9.99], [7.441, 2.317, 12.008], [9.482, 9.106, 9.681], [4.793, 5.472, 10.974], [1.452, 8.335, 6.566], [1.031, 9.946, 8.566], [2.699, 7.391, 10.186], [5.22, -0.055, 10.938], [5.306, 8.948, 6.084], [3.267, 6.067, 10.903], [4.604, 3.926, 10.677], [5.923, 6.235, 5.442], [10.247, 4.506, 8.752], [1.723, 9.815, 7.145], [6.281, 4.722, 6.013], [6.855, 5.044, 7.503], [4.933, 3.802, 6.085], [8.547, 2.899, 7.421], [9.44, 5.187, 6.348], [0.447, 2.175, 8.015], [0.943, 2.064, 6.445], [4.836, 10.209, 7.042], [3.125, 1.224, 12.228], [8.621, 3.249, 11.456], [7.934, 9.194, 16.937], [8.226, 9.268, 18.907], [0.952, 6.387, 24.346], [0.947, 8.829, 24.408], [9.701, 2.441, 23.985], [2.698, 6.436, 22.387], [4.447, 6.386, 24.344], [2.699, 1.189, 22.403], [2.698, 7.682, 23.976], [4.574, 3.944, 19.139], [2.591, 1.34, 15.728], [9.698, 9.161, 22.594], [3.112, 2.455, 18.438], [6.2, 2.441, 23.985], [4.346, 10.436, 20.744], [6.007, 1.15, 20.164], [8.325, 2.203, 16.854], [2.78, 6.427, 20.295], [6.195, 6.44, 22.386], [4.703, 8.417, 17.133], [0.951, 5.024, 22.869], [2.698, 3.907, 22.588], [7.949, 8.829, 24.409], [0.949, 3.586, 24.404], [7.96, 0.393, 20.564], [9.698, 7.685, 23.978], [9.654, 5.806, 13.228], [8.275, 8.071, 20.664], [10.224, 8.399, 18.836], [4.444, 2.455, 20.568], [4.479, 7.619, 20.247], [9.735, 6.692, 20.26], [4.449, 10.276, 22.885], [2.463, 10.279, 18.855], [9.701, 6.437, 22.39], [0.863, 4.051, 18.989], [7.95, 10.277, 22.888], [6.2, 3.912, 22.59], [7.95, 1.144, 24.362], [2.699, 2.439, 23.986], [0.949, 10.276, 22.886], [9.702, 3.907, 22.586], [7.952, 5.023, 22.867], [0.952, 1.142, 24.362], [4.447, 8.827, 24.406], [9.808, 1.45, 20.36], [4.45, 1.141, 24.361], [2.663, 5.026, 18.805], [6.012, 5.451, 19.061], [6.292, 9.129, 19.441], [9.237, 3.121, 19.607], [6.2, 9.165, 22.598], [7.952, 3.586, 24.4], [6.199, 1.193, 22.403], [6.198, 7.683, 23.976], [0.906, 5.317, 20.728], [4.288, 9.166, 18.887], [5.683, 4.983, 14.865], [4.448, 5.023, 22.869], [2.698, 9.162, 22.594], [8.038, 5.462, 20.668], [9.7, 1.188, 22.404], [4.23, 5.113, 20.821], [7.947, 6.389, 24.34], [1.122, 2.523, 20.338], [2.769, 1.337, 20.186], [9.856, 5.392, 18.673], [6.571, 2.905, 19.33], [4.448, 3.584, 24.402], [7.854, 4.456, 18.807], [4.222, 1.731, 16.82], [6.46, 7.044, 20.246], [6.507, 3.92, 15.707], [2.324, 9.1, 15.91], [1.512, 10.534, 15.312], [0.888, 10.441, 20.704], [4.788, 10.308, 15.122], [7.978, 3.753, 14.576], [5.075, 3.539, 17.106], [1.629, 1.649, 12.739], [5.093, 0.632, 18.296], [5.781, 2.064, 15.292], [7.383, 6.932, 12.868], [7.385, 4.875, 16.859], [9.777, 1.548, 17.148], [10.711, 3.947, 15.055], [4.017, 8.739, 15.58], [3.874, 8.455, 10.384], [7.796, 7.156, 18.427], [7.76, 7.49, 16.543], [5.178, 5.736, 12.536], [9.569, 4.196, 13.994], [5.738, 7.014, 13.61], [1.081, 7.864, 20.839], [9.603, 0.448, 18.591], [1.208, 8.96, 19.507], [10.415, 0.45, 15.97], [9.148, 7.01, 15.982], [0.87, 9.993, 13.775]]}, "run_times": ["melt and quench of 2 cells with the learned potential PET-MAD, 64 runs (171 atoms): 2,425 to 5,981 s each on 4 vCPUs (AMD EPYC, Intel Xeon).", "r²SCAN relaxation, 128 runs (171 atoms): 120 to 1,253 s each on 16 vCPUs (AMD EPYC, Intel Xeon).", "HSE06 single point, 4 runs (171 atoms): 640 to 1,909 s each on 16 vCPUs (AMD EPYC, Intel Xeon)."]}